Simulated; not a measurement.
{"formula": "Ba6GeO2", "space_group": "C2/m", "property": "electric field gradients and quadrupole couplings", "method": {"name": "r²SCAN+rVV10", "program": "dft", "known_error": "These runs use the DFT code's usual PAW data, as the ground state did."}, "notes": ["The gradients are for atoms at rest. Vzz is the tensor's principal value of largest size. A coupling is the size of eQVzz/h, for the isotope's tabulated quadrupole moment Q (Stone, IAEA, INDC(NDS)-0833, 2021). A site's number counts its element's sites in the structure's order.", "The gradients are those of the magnetic state, whose order, uneven filling of the orbitals or slight distortion can give a site a gradient or an asymmetry that the structure's symmetry forbids. Where it makes a site's atoms differ, the largest is given. An NQR line leaves out the hyperfine field of that order, which would split it.", "The remaining notes are on the crystal's structure and ground state.", "r²SCAN+rVV10 can give a metal moments that are too large, or that the real one lacks, and can choose the wrong order."], "caution": "Some of these results are doubtful; see the notes after them.", "values": {"sites": {"Ba1": {"Vzz_1e21_V_per_m2": -11.3, "asymmetry": 0.44, "isotope": "137Ba", "quadrupole_coupling_size_MHz": 64.4, "highest_NQR_line_MHz": 33.2}, "Ba2": {"Vzz_1e21_V_per_m2": 12.2, "asymmetry": 0.12, "isotope": "137Ba", "quadrupole_coupling_size_MHz": 69.9, "highest_NQR_line_MHz": 35.0}, "Ba3": {"Vzz_1e21_V_per_m2": -10.1, "asymmetry": 0.53, "isotope": "137Ba", "quadrupole_coupling_size_MHz": 57.4, "highest_NQR_line_MHz": 30.0}, "Ge": {"Vzz_1e21_V_per_m2": -3.96, "asymmetry": 0.25, "isotope": "73Ge", "quadrupole_coupling_size_MHz": 18.8, "highest_NQR_line_MHz": 3.12}, "O": {"Vzz_1e21_V_per_m2": -1.21, "asymmetry": 0.42, "Vzz_axis": "at 15° to its shortest bond (to Ba)", "isotope": "17O", "quadrupole_coupling_size_MHz": 0.747, "highest_NQR_line_MHz": 0.217}}}, "structure": {"cell": {"a": 15.011, "b": 5.561, "c": 10.527, "beta": 129.14}, "sites": [["Ba", "4i", 0.0174, 0, 0.3265], ["Ba", "4i", 0.2848, 0, 0.1442], ["Ba", "4i", 0.3438, 0, 0.7871], ["Ge", "2a", 0, 0, 0], ["O", "4i", 0.1955, 0, 0.8365]], "relaxed_in": "r²SCAN+rVV10", "starting_structure": "a calculated one from the Alexandria database"}, "ground_state": {"method": "r²SCAN+rVV10", "program": "dft", "energy_above_hull_meV_per_atom": 73, "magnetic_order": "ferromagnetic", "kind_of_order_is_decided_in_this_method": false}, "notes_on_the_results": {"notes": ["At Ba1, Ba2, Ba3 and Ge, a coarser mesh of k-points may change the gradient by up to a quarter, or by 0.04 × 10²¹ V/m² where it is small.", "The remaining notes are on the crystal's structure and ground state.", "The magnetic order is undecided, since no order with opposed spins was tried."]}, "run_times": {"this_property": ["r²SCAN+rVV10 single point with electric field gradients (9 atoms, 1,176 k-points, spin-polarised): 4.4 min on 16 vCPUs (Intel Xeon).", "r²SCAN+rVV10 single point with electric field gradients on a coarser k-mesh as a check (9 atoms, 576 k-points, spin-polarised): 2.0 min on 16 vCPUs (Intel Xeon).", "Together these used 1.7 vCPU-hours."]}}